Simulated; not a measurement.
{"formula": "Ag12Zn2Ga5", "space_group": "C2/m", "property": "orbital make-up of the electronic states", "method": {"name": "r²SCAN, with Löwdin's projections of the states", "program": "our DFT code", "known_error": "In our tests on 61 crystals, our DFT code and VASP agreed within 0.05 eV on a centre and 1 point on a share nine times in ten, but another choice of orbitals often changes a share by 10 to 60% of itself, and typically moves a centre by 0.1 eV, or by 0.3 for an early metal's d and 0.7 for a metal's p."}, "notes": ["Our DFT code projects the states on free atoms' orbitals, made orthogonal by Löwdin's method, and our own script averages over energy, so counts and shares are approximate.", "A shell's centre is the mean energy of the middle 80% of its filled states, over all its element's atoms, and its marks are the means around their 10% and 90% points. Its count includes its share of the bonds, so a formally empty shell has one too.", "In our tests against measurement (in arXiv:1505.05245 and arXiv:2007.11150), r²SCAN put the d states of Zn and Cd 1.6 to 3.2 eV too high.", "Energies are from the Fermi level, and states are counted down to −12 eV, or −17 for Zn 3d, Ga 4s and Ga 4p. A shell may have gaps between its marks, so its centre is a mean and needn't be a level. Weight in a distant band can pull a mark far out, and the centre too.", "Densities of states are of both spins, and are converged to about 5%, except beside narrow peaks and in dips. Those at the Fermi level are averaged over about 0.1 eV, so beside a steep edge they take in its tail.", "The rest of the states lies in shells that aren't named, such as most elements' outer s, or in no orbital, as between the atoms. Most metals' empty p shells aren't projected on, so their neighbours' counts and shares take in part of that weight."], "values": {"filled_shells": {"Ag 4d": {"electrons_per_atom": 9.8, "centre_eV": -5.23, "lower_mark_eV": -6.5, "upper_mark_eV": -4.0}, "Zn 3d": {"electrons_per_atom": 10.0, "centre_eV": -7.79, "lower_mark_eV": -7.9, "upper_mark_eV": -6.9}, "Ga 4s": {"electrons_per_atom": 1.4, "centre_eV": -6.3, "lower_mark_eV": -9.2, "upper_mark_eV": -1.6}, "Ga 4p": {"electrons_per_atom": 2.5, "centre_eV": -3.54, "lower_mark_eV": -7.3, "upper_mark_eV": -0.6}}, "states_at_the_fermi_level_per_eV_per_atom": 0.29, "mean_states_per_eV_per_atom_in_ranges_from_the_fermi_level": {"−1.5 to 0 eV": 0.28, "−0.3 to 0 eV": 0.27, "0 to 0.3 eV": 0.3, "0 to 1.5 eV": 0.27}, "shares_at_the_fermi_level_percent": {"Ga 4p": 41, "Ag 4d": 11, "Ga 4s": 8, "the rest": 39}, "states_at_the_fermi_level_per_eV_per_atom_of_its_element": {"Ag 4d": 0.051, "Zn 3d": 0.005, "Ga 4s": 0.091, "Ga 4p": 0.45}}, "structure": {"cell": {"a": 14.187, "b": 9.095, "c": 5.169, "beta": 103.92}, "sites": [["Ag", "4i", 0.1111, 0, 0.9926], ["Ag", "4i", 0.4473, 0, 0.7144], ["Ag", "8j", 0.0993, 0.2515, 0.6332], ["Ag", "8j", 0.1963, 0.2682, 0.2111], ["Zn", "4g", 0, 0.2456, 0], ["Ga", "2c", 0, 0, 0.5], ["Ga", "4i", 0.211, 0, 0.5151], ["Ga", "4i", 0.3277, 0, 0.1263]], "relaxed_in": "r²SCAN", "starting_structure": "a calculated one from the Alexandria database"}, "ground_state": {"method": "r²SCAN", "program": "our DFT code", "energy_above_hull_meV_per_atom": 71, "magnetic_order": "none"}, "notes_on_the_results": {"notes": ["Within 1.5 eV of the Fermi level the density of states, per eV and atom and averaged over about 0.1 eV, is highest (0.31) at the lower end of that range. Within 1.5 eV of the Fermi level it is lowest (0.25) at +0.75 eV."]}, "run_times": {"this_property": ["Our DFT code, r²SCAN single point with density of states (19 atoms, 175 k-points, 1,053-point k-mesh for the density of states): 2.5 min on 16 vCPUs (Intel Xeon)."]}}